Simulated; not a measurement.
{"formula": "PuVO3", "space_group": "P-1", "property": "effective masses", "method": {"name": "r²SCAN+U without spin–orbit coupling or phonons, as the bare bands' conductivity masses, averaged over each edge's carriers at 300 K", "program": "The DFT code and BoltzTraP2 26.3.1"}, "notes": ["A carrier's mass is the harmonic mean over directions.", "The distance to the next band is the least at one k-point, among the states within 0.1 eV of the edge.", "The moments are held in their order, which a real crystal may have lost at 300 K. Another order, even of nearly the same energy, can halve or double a heavy mass.", "Values are capped at 50 mₑ. A heavier mass is only rough, and the interpolation's noise can make it far too light.", "These masses can depend strongly on the U, and with the same U two codes differed by a quarter in one of our tests. Real carriers in such a crystal may hop as small polarons, which are left out.", "In reality an actinide's 5f bands are much changed by spin–orbit coupling and by correlation, which are left out, so the figures for any edge that is made of them are only a rough guide.", "The remaining notes are on the crystal's structure and ground state.", "A partly filled 5f shell has several states in r²SCAN, and a calculation can end in one that is up to 0.1 eV per atom above the lowest, with another gap and another ranking of the magnetic orders.", "r²SCAN puts the filled 5f levels of plutonium too high and the empty ones too low, so the real gap may be much wider than r²SCAN's, as it was by 1.5 to 2 eV in our tests of three dioxides.", "The ground state's band edges weren't searched for again with spin–orbit coupling, so its gap with that may be too wide. The ground state's two gaps alone don't show whether spin–orbit coupling has inverted the bands.", "With spin–orbit coupling a gap in r²SCAN+U is usually too narrow, unless the bands are inverted, so it needn't be nearer the real one than the gap without.", "r²SCAN+U can choose the wrong magnetic order, or give one to a crystal that really has none.", "With a U, an order of the d orbitals can distort a crystal far more than it really does."], "caution": "Some of these results are doubtful; see the notes after them.", "structure": {"cell": {"a": 5.506, "b": 5.597, "c": 7.642, "alpha": 90.22, "beta": 90.23, "gamma": 90.1}, "sites": [["Pu", "2i", 0.0031, 0.5432, 0.25], ["Pu", "2i", 0.4935, 0.0447, 0.25], ["V", "1a", 0, 0, 0], ["V", "1b", 0, 0, 0.5], ["V", "1e", 0.5, 0.5, 0], ["V", "1h", 0.5, 0.5, 0.5], ["O", "2i", 0.0809, 0.0182, 0.7507], ["O", "2i", 0.1894, 0.3009, 0.0405], ["O", "2i", 0.1975, 0.3108, 0.4603], ["O", "2i", 0.3013, 0.8091, 0.4604], ["O", "2i", 0.3101, 0.7994, 0.0386], ["O", "2i", 0.4217, 0.5193, 0.7502]], "relaxed_in": "r²SCAN+U (U = 1 eV on V)", "starting_structure": "a calculated one from the Materials Project"}, "values": {"electron_mass_mₑ": 12, "electron_masses_by_direction_mₑ": {"along c": 4.3, "along [110]": "over 50", "along [1−10]": "over 50"}, "electron_density_of_states_mass_mₑ": 14, "effective_density_of_conduction_states_at_300_K_per_cm3": 1.3e+21, "distance_to_the_next_conduction_band_of_its_spin_eV": 0.0, "hole_mass_mₑ": 48, "hole_masses_by_direction_mₑ": {"at 18° from [110]": 26, "at 16° from [1−11]": "over 50", "at 12° from [1−1−1]": "over 50"}, "hole_density_of_states_mass_mₑ": 16, "effective_density_of_valence_states_at_300_K_per_cm3": 1.7e+21, "distance_to_the_next_valence_band_of_its_spin_eV": 0.0}, "ground_state": {"method": "r²SCAN+U", "program": "dft", "energy_above_hull_meV_per_atom": 0, "magnetic_order": "antiferromagnetic"}, "notes_on_the_results": {"notes": ["Spin–orbit coupling, which is left out, takes much of r²SCAN+U's gap, so the real masses may be far from these, and even several times lighter.", "Electrons: 4.27 mₑ along c, 53 along [110] and 180 along [1−10], with a harmonic mean of 11.6. Their density-of-states mass, with all bands and valleys, is 13.7 mₑ. At the edge's own wavevector, the next band of its spin lies 0.05 eV higher. Among the states within 0.1 eV of the edge, that vertical distance falls to zero.", "Holes: 26.2 mₑ at 18° from [110], 67 at 16° from [1−11] and 100 at 12° from [1−1−1], with a harmonic mean of 47.7. Their density-of-states mass, with all bands and valleys, is 16.3 mₑ. At the edge's own wavevector, the next band of its spin lies 0.09 eV lower. Among the states within 0.1 eV of the edge, that vertical distance falls to zero.", "The gap of these bands, 0.45 eV, is well under HSE06's, 2.50, so their edges may be other states than the real ones, or have other shapes.", "The real crystal may be a metal, without these band edges.", "The magnetic cell is twice as large as the crystal's primitive cell. That folds the bands, so the next band can be the same one, brought from another wavevector.", "The remaining notes are on the crystal's structure and ground state.", "The crystal's structure is within 0.1 Å of space group Pnma.", "The crystal's relaxation began in space group Pnma with 20 atoms in the primitive cell, and didn't keep that symmetry.", "The ground state's moments on plutonium are the spins alone, without the orbital moments that spin–orbit coupling brings. The real moments on plutonium, and their order, may be quite different, or they may vanish."], "on_the_method": {"known_error": "We have no test on magnets or on bands as narrow as its electrons' and holes', whose masses depend strongly on the functional and the U, and whose real carriers often hop as small polarons."}}, "run_times": {"this_property": ["r²SCAN+U single point with band energies, 5 runs (40 atoms, 90 k-points, spin-polarised): from 2.9 min (bands at 1 k-point) to 18 min (bands at 320 k-points) on 16 vCPUs, summing to 51 min.", "BoltzTraP2, band interpolation and Boltzmann transport (40 atoms, 36 bands, 325 irreducible k-points): 8 s on 4 vCPUs (Intel Xeon).", "Together these used 14 vCPU-hours."]}}